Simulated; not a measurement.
{"property": "core-level binding energies and their shifts (XPS)", "surface": "amorphous Al₂O₃ with 7.2 OH per nm²", "species": "MeCHO (acetaldehyde), adsorbed whole. Its O is bonded to 1 Al of the surface.", "structure_from": "r²SCAN+rVV10 in our DFT code relaxed it, after a search with a learned potential. It's the lowest structure found in which the adsorbate stays whole, but the search also met a lower product of a reaction. In that functional it lies at -1.08 eV from the clean slab and the free adsorbate.", "series": ["Core levels after adsorption of aldehydes and ketones on amorphous Al₂O₃ with 7.2 OH per nm², changing the groups on the carbonyl", "Core levels after adsorption of MeCHO on hydroxylated amorphous oxides, changing the oxide"], "slab": "The slab was cut from a glass that the learned potential PET-MAD-S 1.6 quenched from the melt, and that r²SCAN+rVV10 relaxed to zero stress. Its lower part is held, and carries three split water molecules. That potential placed the water, and annealed the slab, and r²SCAN+rVV10 then chose among several forms. Here its cell has 36 Al, 62 O, 18 H and 2 C in all, on 1.11 nm², which makes 0.90 of the added species per nm². This is one patch of 1.1 nm² of one glass, whose sites differ from each other and from other patches'. The clean face is metastable, as a rearranged form of a slab of 111 atoms lies about 1.0 eV lower in r²SCAN+rVV10.", "definition": "A binding energy is the energy that takes one electron out of that atom's core shell, with the other electrons relaxed and the nuclei held, as in the main line of an X-ray photoelectron spectrum (XPS). It counts from the clean face's vacuum level, with the substrate's own lines held where they are on the clean face, as spectra are aligned in practice. A measured spectrum counts from the sample's Fermi level, and so lies several eV lower, so it's the distances between the lines here, the substrate's included, that compare with one. A shift is this line less the other, so that a positive one is a higher binding energy. Its initial-state part is the change in the depth of the shell's Kohn–Sham level without a hole, and its final-state part is the rest, which is negative where the hole is better screened. Satellites, multiplets and vibrations are left out.", "method": "Plane-wave PAW DFT in VASP 6.6.1, in r²SCAN, HSE06 and PBEsol, all on that one structure, with a cutoff of 450 eV, real-space projectors, Gaussian smearing of 0.05 eV, the Γ point, and the Coulomb kernel cut off across the vacuum. The PAW files are Al_GW, O, H and C. Each energy is the difference of two self-consistent total energies, with and without the hole (ΔSCF). The hole is spherical and has no spin, and the rest of the core is frozen. The runs have no spin. The electron leaves the slab. Our own classical correction turns the thin slab, with a hole in every cell, into a thick solid with one hole. It treats the hole as a charge in a layered dielectric (after Komsa and Pasquarello, Phys. Rev. Lett. 110, 095505, 2013), whose permittivity is the slab's own answer to a field in r²SCAN. With a hole the bands' fillings are held, with few or no empty bands, so VASP's warnings of too few bands and of their order are expected. The energy is minimised until a step gains under 3 meV, or for at most 16 steps (twice, if those still gain over 30), in PBEsol from the ground state's orbitals, and then in each other functional from the last one's. That aims at the state which grows out of the ground state, though where the hole pulls an empty level down, electrons can drift into it. Charges are Bader's, from critic2, and count the hole's own. They're only a rough guide to a shift, since a hole makes its atom's basin swell, and the border between two atoms of one element moves easily. So a species' gain of Bader electrons overstates what the hole draws from the slab, most of all where its atom is bonded to the surface. A bond here is a distance within about 0.4 Å of the sum of two covalent radii.", "scale": "The calculation gives only differences, so each functional is made to match one measured line of each element, which no shift depends on: O 1s at 539.9 eV in H2O gas (as given by Ozaki et al., 2016); C 1s at 290.84 eV in CH4 gas (as given by Wang and Chong, 2025); Al 2p3/2 at 72.7 eV from the Fermi level in aluminium (as given by Preobrajenski et al., 2021), with HSE06 made to match r²SCAN on AlCl3 gas instead. ", "known_errors": "Our lab check was on OH, water and small molecules on oxides, half of them on TiO₂. r²SCAN missed 14 measured shifts between two lines of one element in one sample by 0.30 eV on average, or 11% of their mean size (HSE06 by 0.31 eV and PBEsol by 0.29 eV), and by 1.1 at most, and had the right sign in 14 of the 14 of 0.2 eV or more. It missed 4 distances between lines of unlike elements by 0.34 eV on average, or 0.16% (HSE06 by 0.26 eV and PBEsol by 0.53 eV), and by 0.5 at most. That met our own marks. The scale of Al is set in a metallic crystal, and carries over to other materials less well. On such scales r²SCAN's binding energies of gases were off from measurements by -0.1 to +0.1 eV for Sn, -1.2 to -0.3 eV for Ti, -1.1 to -0.3 eV for Cr, +0.3 to +0.4 eV for Fe and +0.2 to +0.9 eV for Co (at most 0.3%), and no other element was tested. A distance between such a line and another element's has that error too, and shifts between like compounds should be surer. On the molecules by which we chose the PAW files, r²SCAN's shifts differed on average from those of all-electron PySCF, whose whole core relaxes, by 0.03 eV for O (2%; 8 molecules; 0.05 eV in the final-state part alone), 0.05 eV for C (1%; 10 molecules; 0.03 eV in the final-state part alone) and 0.15 eV for Al (6%; 6 molecules; 0.09 eV in the final-state part alone). In tests on a few insulators and semiconductors, a line moved by 0.03 eV on average and 0.16 at most with the holes twice as far apart, at the same coverage (21 holes, in PBEsol); by 0.03 eV on average and 0.10 at most with a thicker slab (9 holes, in PBEsol); by 0.01 eV on average and 0.08 at most with a finer k-mesh (15 holes, in PBEsol); by 0.03 eV on average and 0.13 at most with a cutoff of 600 eV and exact projectors (9 holes, in r²SCAN). Between our thin slabs of one compound, the distance of the substrate's own lines from each other varies by up to about 0.4 eV (0.7 in SrTiO₃). No shift of a surface species from a free molecule was checked against measurements, and such a one also has the error of the face's vacuum level. The lines are for this coverage, and include the field of the species in the other cells. In three PBEsol tests outside metals, a quarter of the coverage moved a line by 0.14 to 0.37 eV, or 14 to 27% of the species' change to the vacuum level. A line also depends on its structure: bonds 0.02 Å shorter moved one molecule's Hf 4f by 0.22 eV.", "substrate": {"about": "Its own lines are of a hole on one atom near the clean slab's middle, which is only 5 Å under its outermost atoms, moved by their initial-state shifts to the mean of that element's atoms there.", "binding_energy_eV": {"Al 2p3/2": {"r²SCAN": 79.2, "HSE06": 79.16, "PBEsol": 78.93}, "O 1s": {"r²SCAN": 536.03, "HSE06": 535.99, "PBEsol": 536.04}}, "standard_deviation_of_those_atoms'_levels_in_r²SCAN_eV": {"Al": 0.38, "O": 0.44}, "electronic_permittivity_in_the_slab's_middle_in_r²SCAN": 2.8, "change_of_the_vacuum_level_from_the_clean_face's_in_r²SCAN_eV": -0.8}, "lines": [{"line": "O 1s", "atom": "O1", "which_is": "O in MeCHO, bonded to C, and to Al of the surface", "atoms_like_it_with_itself": 1, "bond_lengths_ang": {"C": [1.23], "surface Al": [2.0]}, "height_over_the_clean_face's_outermost_heavy_atom_ang": -0.1, "rerun": "So r²SCAN and HSE06 were run again from r²SCAN's own ground state, which stops sooner, with less of that transfer, and those are the values here. Where a transfer is real, the first value may be the better one. PBEsol's correction for the images takes the new dipole too. At first r²SCAN gave 538.52 eV.", "doubt": "Its energy was slow to settle, probably as electrons drifted into a level that the hole pulls down. So every functional's value may include some or all of that transfer, and a measured line may be split, or lie higher. ", "binding_energy_eV": {"r²SCAN": 538.85, "HSE06": 538.95, "PBEsol": 538.74}, "shifts": [{"from": "the substrate's own line", "eV": {"r²SCAN": 2.82, "HSE06": 2.96, "PBEsol": 2.7}, "initial-state_part_in_r²SCAN_eV": 2.46, "final-state_part_in_r²SCAN_eV": 0.36}, {"from": "free MeCHO's O bonded to C", "eV": {"r²SCAN": 0.4, "HSE06": 0.49, "PBEsol": 0.18}, "initial-state_part_in_r²SCAN_eV": 1.82, "final-state_part_in_r²SCAN_eV": -1.42}], "in_r²SCAN": {"bader_charge_without_and_with_the_hole_e": [-1.24, -0.74], "species'_gain_of_bader_electrons_with_the_hole": 0.27, "correction_for_the_hole's_images_already_included_eV": 3.01}}, {"line": "C 1s", "atom": "C2", "which_is": "C in MeCHO, bonded to H, O and C", "atoms_like_it_with_itself": 1, "bond_lengths_ang": {"H": [1.1], "O": [1.23], "C": [1.47]}, "height_over_the_clean_face's_outermost_heavy_atom_ang": 0.7, "binding_energy_eV": {"r²SCAN": null, "HSE06": null, "PBEsol": null}}, {"line": "C 1s", "atom": "C3", "which_is": "C in MeCHO, bonded to 3 H and C", "atoms_like_it_with_itself": 1, "bond_lengths_ang": {"H": [1.09, 1.09, 1.1], "C": [1.47]}, "height_over_the_clean_face's_outermost_heavy_atom_ang": 2.1, "rerun": "So r²SCAN and HSE06 were run again from r²SCAN's own ground state, which stops sooner, with less of that transfer, and those are the values here. Where a transfer is real, the first value may be the better one. PBEsol's correction for the images takes the new dipole too. At first r²SCAN gave 291.43 eV.", "doubt": "Its energy was slow to settle, probably as electrons drifted into a level that the hole pulls down. So every functional's value may include some or all of that transfer, and a measured line may be split, or lie higher. ", "binding_energy_eV": {"r²SCAN": 291.55, "HSE06": 291.63, "PBEsol": 291.42}, "shifts": [{"from": "free MeCHO's C bonded to 3 H and C", "eV": {"r²SCAN": 0.08, "HSE06": 0.13, "PBEsol": -0.06}, "initial-state_part_in_r²SCAN_eV": 0.93, "final-state_part_in_r²SCAN_eV": -0.85}], "in_r²SCAN": {"bader_charge_without_and_with_the_hole_e": [-0.05, -1.18], "species'_gain_of_bader_electrons_with_the_hole": 0.14, "correction_for_the_hole's_images_already_included_eV": 3.26}}, {"line": "Al 2p3/2", "atom": "Al4", "which_is": "surface Al bonded to 5 O, and to O of the species", "atoms_like_it_with_itself": 1, "bond_lengths_ang": {"O": [1.83, 1.88, 1.88, 1.94, 2.08], "species O": [2.0]}, "height_over_the_clean_face's_outermost_heavy_atom_ang": -2.0, "binding_energy_eV": {"r²SCAN": 79.87, "HSE06": 79.85, "PBEsol": 79.57}, "shifts": [{"from": "the substrate's own line", "eV": {"r²SCAN": 0.68, "HSE06": 0.69, "PBEsol": 0.64}, "initial-state_part_in_r²SCAN_eV": 0.56, "final-state_part_in_r²SCAN_eV": 0.12}], "in_r²SCAN": {"bader_charge_without_and_with_the_hole_e": [2.52, 2.97], "correction_for_the_hole's_images_already_included_eV": 2.75}}], "agreement_of_the_functionals": {"shifts_whose_sign_they_agree_on": 3, "shifts_whose_sign_they_disagree_on": 0, "other_shifts_within_0.1_eV_of_zero_in_one_or_more": 1, "their_mean_span": "0.20 eV, or 20% of the shifts' mean size"}, "clean_face's_top_atoms'_binding_energies_in_r²SCAN_eV": ["O bonded to H and 2 Al, 1.3 Å deep: 537.32", "O bonded to H and 2 Al, 2.4 Å deep: 537.54", "Al bonded to 5 O, 1.4 Å deep: 79.40", "Al bonded to 5 O, 3.2 Å deep: 79.84", "O bonded to H and Al, 0.0 Å deep: 536.31", "O bonded to H and Al, 0.5 Å deep: 537.19", "O bonded to H and 3 Al, 2.9 Å deep: 537.35", "Al bonded to 6 O, 2.8 Å deep: 79.67", "O bonded to 3 Al, 2.8 Å deep: 535.97", "O bonded to 3 Al, 2.8 Å deep: 536.76", "Al bonded to 4 O, 3.0 Å deep: 79.31", "O bonded to 2 Al, 2.5 Å deep: 535.84"], "structure": {"about": "In Å, with z along the outward normal. The atoms with lines are numbered, and the rest of the species and the slab's nearest atoms follow.", "cell_ang": [[10.363, 0.0, 0.0], [-0.074, 10.699, 0.0], [0.0, 0.0, 25.0]], "atoms": ["O1 0.00 0.00 0.00", "C2 0.88 -0.35 0.79", "C3 0.59 -0.84 2.14", "Al4 0.52 0.25 -1.91", "H -0.47 -0.79 2.38", "H 1.18 -0.27 2.87", "H 0.96 -1.86 2.20", "H 1.93 -0.34 0.46", "O 1.58 -1.25 -1.88", "O 1.86 1.42 -1.30", "O -1.04 -0.69 -2.35", "O -0.60 1.76 -2.38", "O 1.52 0.56 -3.71", "H 1.58 2.28 -0.91", "Al -1.93 0.74 -2.92", "O 2.92 -2.84 0.12", "Al 2.53 -1.02 -3.43", "Al 2.88 1.64 -2.81", "H 3.82 -2.52 0.16", "Al 2.09 -2.88 -1.40", "Al -1.05 -2.03 -3.50", "Al -0.01 3.09 -3.35", "O 0.60 -2.26 -4.05", "O 3.83 0.11 -2.72", "O 1.73 3.25 -3.28", "H -0.37 -3.46 -0.81"]}, "run_times": ["the ground state of a slab in VASP, in PBEsol and then r²SCAN and then HSE06, with its answer to a field (118 atoms): 792 s on 16 vCPUs (AMD EPYC).", "a core hole of a slab in VASP, in PBEsol and then r²SCAN and then HSE06, 4 runs (118 atoms): 448 to 772 s each on 16 vCPUs (AMD EPYC, Intel Xeon).", "a core hole of a slab in VASP, in r²SCAN and then HSE06, 2 runs (118 atoms): 720 to 838 s each on 16 vCPUs (AMD EPYC, Intel Xeon)."]}